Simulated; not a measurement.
{"formula": "PbTe", "space_group": "Fm-3m", "property": "a calculation that gave no result", "of": {"calculation": "a search for hops in a learned potential", "settings": {"ion": "Te", "by": "interstitial"}}, "method": {"name": "a search for hops in a learned potential, for the crystal as relaxed in r²SCAN+rVV10", "program": "UPET 0.3.1, and the DFT code"}, "notes": ["The remaining notes are on the crystal's structure and ground state.", "The ground state's two gaps alone don't show whether spin–orbit coupling has inverted the bands.", "Without spin–orbit coupling, the gap in r²SCAN+rVV10 of a compound of Pb, Bi or Po can be far wider than the real one, as it is in PbTe and Bi₂Te₃.", "With spin–orbit coupling a gap in r²SCAN+rVV10 is usually too narrow, unless the bands are inverted, so it needn't be nearer the real one than the gap without."], "structure": {"cell": {"a": 6.492}, "sites": [["Pb", "4a", 0, 0, 0], ["Te", "4b", 0.5, 0.5, 0.5]], "relaxed_in": "r²SCAN+rVV10", "starting_structure": "a measured one from the Crystallography Open Database"}, "ground_state": {"method": "r²SCAN+rVV10", "program": "dft", "energy_above_hull_meV_per_atom": 0, "magnetic_order": "none"}, "notes_on_the_results": {"notes": ["No barrier is given for interstitial Te, since the search in the learned potential failed to reach the saddle of a hop that may decide the barrier, and a second search, in PET-OMat, gave no sound path either. So DFT had no sound path to calculate. The search ran in the learned potential PET-MAD, in a supercell of 54 atoms that repeats every 13.8 Å, with the crystal's lattice held. The interstitial and its saddles were then relaxed again in a cell of 324 atoms (23.9 Å), whose energies are given. The potential has no notion of charge. The interstitial can rest in several forms. Form A is a pair of Te atoms 2.68 Å apart that share one Te site. Form B, which is 0.10 eV higher, is at (0.04, 0.25, 0.25), with 2 Pb at 2.95 Å and 2 Te at 2.88 Å. Energies are counted from the interstitial's lowest form. The interstitial's lowest hop is one from form A to form A, in which the interstitial only turns in place, 2 atoms moving by 1.40 and 1.38 Å, with its saddle at 0.01 eV. Of 5 candidate hops, 1 was followed to a saddle. Halfway along, and roughly relaxed by the potential in the smaller cell, one hop whose saddle wasn't reached lies at 0.09 eV. The search broke down there, so that is no result. Every barrier, place, length and energy here, but the perfect crystal's, comes from structures that the learned potential relaxed and DFT didn't. Fixed settings of the search for hops, unless a run says otherwise: BFGS relaxes the defect's forms to 0.015 eV/Å or for 150 steps, whichever comes first. A band starts with 5 to 9 images between its ends, and has springs of 1 eV/Å² and the improved tangent. FIRE moves it to 0.3 eV/Å or for 25 steps, and then, with its top image climbing and looser limits for the others, to 0.04 eV/Å or for 80 steps. A band that passes a resting place is split there. A top image that hasn't settled is then moved on its own, by BFGS. A hop is given up if its ends relax to other places, if over 0.12 eV/Å is left on its top image, or if an atom jumps over 2.2 Å between images. In a larger cell BFGS relaxes each form and saddle to 0.01 eV/Å or for 110 steps, with a saddle kept from moving along its band. Any band still running 120 minutes into the search is stopped, and so is any relaxation at 180 minutes. Within one search, any second potential only recalculates the energies, with no atom moved, and its figures aren't given here."]}, "run_times": {"this_calculation": ["The learned potential PET-MAD, relaxations and nudged elastic bands for an interstitial's hops (55 atoms, at least 1 path, minima and saddles relaxed again with 325 atoms): 2.5 min on 16 vCPUs (AMD EPYC).", "The learned potential PET-OMat, relaxations and nudged elastic bands for an interstitial's hops (55 atoms, at least 2 paths, minima and saddles relaxed again with 325 atoms): 74 s on 16 vCPUs (AMD EPYC).", "Together these used 61 vCPU-minutes."]}}